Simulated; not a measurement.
{"series": "CH* → C* + H* on Rh(111)", "what_changes": "the layer that covers the face", "about": "These values are gathered from the members' own records, and the series may have further members that aren't given here. A pair of members is compared in the methods that have both. The methods disagree on it if two put it in opposite orders, each by more than any stated margin, and it's otherwise too close to tell if one is within that margin. Signs are counted likewise. A percentage is null where the mean size is within the margin. Agreement between methods doesn't show that they're right.", "quantities": [{"quantity": "the top above the reactants, in eV", "methods_and_checks": ["Plane-wave PAW DFT. rev-vdW-DF2 made the structures and vibrations, from starts that learned potentials proposed, and r²SCAN+rVV10, optB88-vdW and RPBE are single points on those structures. optB88-vdW is close kin to rev-vdW-DF2, so their agreement shows little. RPBE has no dispersion, so it binds large fragments too weakly, to the slab and to each other. A star marks what is adsorbed. Energies are electronic, with no zero-point energy unless they say so. PET-MAD ran with D3 dispersion. A covered cell keeps its whole layer, and no barrier to getting through that is counted. Against 15 barriers of small molecules on Ru, Rh, Ir and NiAl, derived from measurements (three are those of functionals that match molecular beams, one of them RPBE), the mean absolute error was 0.41 eV (46% of the mean size) in rev-vdW-DF2, 0.50 (55%) in r²SCAN+rVV10, 0.35 (39%) in optB88-vdW and 0.16 (18%) in RPBE. On average rev-vdW-DF2 put the 7 from the gas 0.56 eV (77%) too low, the 5 splittings on the surface 0.29 eV (31%) too low and the 3 recombinations 0.28 eV (22%) too high. In rev-vdW-DF2, 29 differences between them of over 0.2 eV (0.87 on average) were 58% off, and 86% had the right sign. So rev-vdW-DF2 missed our pass mark (0.2 eV and 25%, with differences under 50% off and 85% right in sign). RPBE met it. Trends between faces are barely tested. No measured case had a halogen, a precursor or a large ligand, or was on Mo or a silicide. That check is of clean faces. Among spectators only two values were checked, water's binding among O on Ru and CO's barrier to burning among O on Rh (with 0.44 of a layer, against the measured 0.5), and the mean absolute error was 0.18 eV (20% of the mean size) in rev-vdW-DF2, 0.33 (37%) in r²SCAN+rVV10, 0.18 (21%) in optB88-vdW and 0.27 (30%) in RPBE. These are too few for a pass."], "members": [{"member": "none", "rev-vdW-DF2": 1.03, "r²SCAN+rVV10": 0.98, "optB88-vdW": 1.09, "RPBE": 1.1}, {"member": "C*, 4 in the cell, or 4.0 a nm²", "rev-vdW-DF2": 1.3, "r²SCAN+rVV10": 1.29, "optB88-vdW": 1.35, "RPBE": 1.38}, {"member": "I*, 6 in the cell, or 6.0 a nm²", "rev-vdW-DF2": 1.37, "r²SCAN+rVV10": 1.38, "optB88-vdW": 1.41, "RPBE": 1.44}], "agreement": {"margin": 0.05, "all methods but RPBE": {"on_each_member's_sign": {"agree": 3, "disagree": 0}, "on_each_pair's_order": {"agree": 3, "disagree": 0}}, "all methods": {"on_each_member's_sign": {"agree": 3, "disagree": 0}, "on_each_pair's_order": {"agree": 3, "disagree": 0}}, "r²SCAN+rVV10 against rev-vdW-DF2": {"on_each_member's_sign": {"agree": 3, "disagree": 0}, "on_each_pair's_order": {"agree": 3, "disagree": 0}, "mean_difference": -0.0167, "mean_absolute_difference_as_percent_of_the_mean_size": 1.9, "mean_absolute_difference_in_changes_between_members_as_percent_of_their_mean_size": 17.6}, "optB88-vdW against rev-vdW-DF2": {"on_each_member's_sign": {"agree": 3, "disagree": 0}, "on_each_pair's_order": {"agree": 3, "disagree": 0}, "mean_difference": 0.05, "mean_absolute_difference_as_percent_of_the_mean_size": 4.1, "mean_absolute_difference_in_changes_between_members_as_percent_of_their_mean_size": 5.9}, "RPBE against rev-vdW-DF2": {"on_each_member's_sign": {"agree": 3, "disagree": 0}, "on_each_pair's_order": {"agree": 3, "disagree": 0}, "mean_difference": 0.0733, "mean_absolute_difference_as_percent_of_the_mean_size": 5.9, "mean_absolute_difference_in_changes_between_members_as_percent_of_their_mean_size": 2.9}}}]}